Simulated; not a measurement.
{"material": "ScNi₂ on SiGe(110)", "family": "metallic compounds on silicon and germanium", "design": {"semiconductor": "SiGe", "face": "(110)", "contact": "ScNi2"}, "name": "ScNi₂ on SiGe(110)", "semiconductor": "SiGe", "semiconductor_face": "(110)", "contact": "ScNi2", "contact_structure": "relaxed from COD 1522484", "contact_space_group": "Fd-3m", "spin": "none, so any magnetic order is left out", "terminating_element": null, "segregated_element": null, "method": "Periodic cells of alternating semiconductor and contact, each with two interfaces and its own orientation of the contact, which takes the strain. The learned potential PET-MAD chose each cell's endings and arrangement. Our DFT code then relaxed all but the semiconductor's middle in r²SCAN (PAW, 480 eV). A barrier joins r²SCAN's Fermi level to the bulk's HSE06 band edges through the electrostatic potential in that middle, with spin–orbit coupling in the valence edge. It and the interface energy are means of the cell's two interfaces. The interface energy is against the bulk semiconductor and the strained contact, whose strain energy is the learned potential's, at the chemical potentials given, which are in the middle of any range that is left free, and against the pure element for any added atoms. That with no reservoir has each cell at the potentials that favour it least, of those that the two crystals allow. A relaxation has settled once its forces are under 0.12 eV/Å and the next step promises under 0.03 eV, or once they are under 0.35 eV/Å and two steps have gained under 0.03 eV.", "check_against_measurements": {"summary": "This method failed its comparison with measurements on such contacts. Against published barriers of 12 compound contacts on Si and Ge, half of them sputtered nitrides and most with one reading, it was 0.30 eV off (root mean square). The difference between two contacts was 0.36 eV off, which is worse than the 0.26 eV of predicting none, and had the right sign in only 7 of 18 pairs that differ by 0.2 eV or more. Three of the nitrides, including the worst miss, had an amorphous layer at the interface, which the calculation lacks, but it fails without them too. SiGe and interface energies are unchecked. So these values are this method's, and aren't known to be a real contact's.", "properties": {}}, "notes": ["every interface is clean and at 0 K; the search lets the outer 3 to 4 Å of each crystal mix, which for a reactive metal can take up most or all of the contact, as that may be only 11 Å thick", "the search is short and can miss the lowest arrangement, and the barriers have no image lowering or band bending", "the k-mesh is shifted to leave out the zone's centre, so states at a band's very edge aren't sampled; a negative barrier means that the Fermi level lies in the band, and its size is rough", "VASP supplied the band edges' small steps from the k-mesh to the true extrema, and the spin–orbit shift", "SiGe is an ordered crystal, which stands for the alloy with equal parts"], "caution": "Some of these results are doubtful; see the notes after them.", "electron_barrier_eV": 0.52, "hole_barrier_eV": 0.52, "hse06_band_gap_eV": 1.03, "interface_energy_J_per_m2": -0.14, "interface_energy_with_no_reservoir_J_per_m2": -0.05, "values_are": "means over the cells", "cells_without_a_result": 0, "barrier_standard_error_eV": 0.14, "barrier_standard_error_is": "from the 0.14 eV by which such a contact's cells usually scatter", "chemical_potentials_against_the_elements_eV": {"Si": 0.01, "Ge": 0.01, "Sc": -0.76, "Ni": -0.37}, "cells": [{"contact_face": "(110)", "contact_strains_percent": [-0.8, -0.8], "area_angstrom2": 65.2, "formula": "Ge38Ni46Sc24Si39", "electron_barrier_eV": 0.52, "hole_barrier_eV": 0.52, "interface_energy_J_per_m2": -0.14, "depth_of_the_deepest_atom_whose_bonding_differs_from_the_bulks_angstrom": 3.9, "k_mesh": [4, 4, 1], "largest_force_eV_per_angstrom": 0.078, "relaxation_settled": true, "thickest_mixed_layer_angstrom": 4.8, "contact_atoms": 70, "contact_atoms_over_3.6_angstrom_from_the_semiconductors": 32, "structure_from_the_learned_potential": {"lattice_angstrom": [[3.921, 5.545, 0.0], [-7.841, 5.545, 0.0], [-1.122, 4.632, 38.504]], "species": ["Ni", "Ni", "Ni", "Ni", "Sc", "Ni", "Si", "Si", "Ni", "Ni", "Sc", "Sc", "Ni", "Ge", "Ge", "Si", "Ni", "Ni", "Ni", "Ge", "Si", "Sc", "Ge", "Si", "Ge", "Ge", "Si", "Sc", "Si", "Si", "Si", "Ge", "Ge", "Ge", "Si", "Si", "Si", "Ge", "Ge", "Ge", "Si", "Si", "Si", "Ge", "Ge", "Ge", "Si", "Si", "Si", "Ge", "Ge", "Ge", "Si", "Si", "Si", "Ge", "Ge", "Ge", "Si", "Si", "Si", "Ge", "Ge", "Ge", "Si", "Si", "Si", "Ge", "Ge", "Ge", "Si", "Si", "Si", "Ge", "Ge", "Ge", "Ge", "Ge", "Si", "Si", "Si", "Ge", "Si", "Ge", "Ge", "Ge", "Si", "Si", "Ge", "Ni", "Ni", "Ge", "Sc", "Ni", "Si", "Sc", "Sc", "Si", "Si", "Ni", "Ni", "Ni", "Ni", "Sc", "Ni", "Ni", "Sc", "Ni", "Sc", "Sc", "Ni", "Ni", "Ni", "Ni", "Ni", "Sc", "Sc", "Ni", "Ni", "Sc", "Sc", "Ni", "Ni", "Ni", "Ni", "Ni", "Ni", "Sc", "Sc", "Ni", "Ni", "Sc", "Sc", "Ni", "Ni", "Ni", "Ni", "Ni", "Ni", "Sc", "Sc", "Ni", "Ni", "Sc", "Sc", "Ni", "Ni"], "cartesian_positions_angstrom": [[0.888, 2.728, -15.176], [-2.985, 9.682, -15.023], [1.107, 6.748, -15.102], [-2.965, 5.576, -15.005], [-0.442, 4.863, -14.123], [-2.936, 3.351, -14.004], [-4.912, 7.611, -14.014], [-0.924, 2.068, -13.939], [-6.91, 6.226, -13.796], [-4.91, 4.816, -13.734], [2.631, 4.85, -13.481], [-2.071, 7.79, -13.371], [0.993, 2.864, -12.716], [0.595, 6.984, -12.706], [-2.64, 5.151, -12.607], [-2.58, 10.28, -12.059], [-4.218, 8.518, -12.006], [-1.598, 2.914, -11.879], [0.027, 1.01, -11.32], [0.053, 4.515, -11.442], [-3.808, 6.48, -10.95], [-4.032, 3.628, -10.886], [-5.98, 7.998, -10.586], [-4.391, 10.174, -10.366], [-1.79, 7.21, -9.899], [-1.774, 1.603, -9.905], [0.133, 5.823, -9.527], [-5.916, 5.676, -9.221], [-5.899, 8.254, -7.949], [-1.932, 8.314, -7.807], [-1.885, 2.848, -7.851], [-3.896, 4.196, -7.948], [-3.95, 9.633, -7.888], [0.071, 4.22, -7.757], [-3.912, 5.511, -5.928], [-7.862, 5.536, -5.926], [0.025, 5.583, -5.828], [-1.969, 6.914, -5.857], [-5.879, 6.907, -5.909], [1.975, 6.972, -5.897], [-1.96, 8.317, -3.921], [-5.881, 8.317, -3.921], [-1.96, 2.772, -3.921], [-3.921, 4.158, -3.921], [-3.921, 9.703, -3.921], [0.0, 4.158, -3.921], [-3.921, 5.545, -1.96], [0.0, 0.0, -1.96], [0.0, 5.545, -1.96], [-1.96, 6.931, -1.96], [-5.881, 6.931, -1.96], [1.96, 6.931, -1.96], [-1.96, 8.317, 0.0], [-5.881, 8.317, 0.0], [-1.96, 2.772, 0.0], [-3.921, 4.158, 0.0], [-3.921, 9.703, 0.0], [0.0, 4.158, 0.0], [-3.921, 5.545, 1.96], [-7.841, 5.545, 1.96], [0.0, 5.545, 1.96], [-1.96, 6.931, 1.96], [-5.881, 6.931, 1.96], [1.96, 6.931, 1.96], [-1.96, 8.317, 3.921], [1.96, 2.772, 3.921], [-1.96, 2.772, 3.921], [-3.921, 4.158, 3.921], [-3.921, 9.703, 3.921], [0.0, 4.158, 3.921], [-3.931, 5.511, 5.948], [-7.842, 5.54, 5.869], [-0.001, 5.578, 5.851], [-1.977, 6.922, 5.884], [-5.879, 6.911, 5.876], [1.967, 6.936, 5.882], [-3.922, 9.669, 7.795], [0.003, 4.203, 7.784], [1.94, 2.781, 7.808], [-1.95, 2.794, 7.83], [-1.966, 8.279, 7.862], [-3.931, 4.143, 7.969], [-3.934, 11.038, 9.747], [-2.031, 6.884, 9.82], [-5.938, 7.171, 9.896], [-1.783, 1.594, 9.906], [-0.112, 5.299, 9.93], [-3.764, 4.998, 10.254], [0.059, 3.085, 11.078], [0.1, 7.192, 11.107], [-3.94, 7.018, 11.292], [-4.07, 9.339, 11.439], [-6.126, 5.575, 12.083], [-3.962, 3.987, 12.228], [-1.898, 8.149, 12.127], [1.48, 5.181, 12.381], [-1.723, 5.4, 12.359], [-2.157, 2.535, 12.504], [-5.371, 8.11, 13.157], [-0.054, 3.019, 13.431], [-0.135, 7.349, 13.591], [-4.211, 6.08, 13.705], [-4.092, 10.105, 13.754], [-1.669, 9.33, 14.735], [-0.188, 5.221, 14.761], [-2.141, 6.64, 14.856], [-2.612, 3.945, 14.871], [1.746, 3.872, 14.943], [2.237, 6.607, 14.941], [-6.568, 6.604, 15.064], [-4.098, 8.025, 15.094], [-4.117, 10.128, 16.173], [-0.164, 7.317, 16.046], [-4.084, 5.901, 16.128], [-0.217, 3.163, 16.055], [-1.653, 5.264, 17.292], [-5.549, 8.031, 17.413], [-6.055, 5.252, 17.37], [-2.145, 2.471, 17.315], [-2.587, 8.057, 17.342], [1.285, 5.246, 17.366], [-0.178, 1.112, 17.379], [-4.104, 3.842, 17.317], [-0.192, 3.18, 18.539], [-4.086, 5.94, 18.552], [-4.1, 10.133, 18.609], [-0.172, 7.3, 18.509], [-1.629, 9.437, 19.756], [2.255, 6.616, 19.827], [1.768, 3.855, 19.802], [-2.124, 6.646, 19.743], [-6.556, 6.678, 19.862], [-2.607, 3.858, 19.739], [-0.188, 5.236, 19.761], [-4.099, 8.04, 19.779], [-0.14, 7.312, 20.934], [-4.142, 10.116, 21.05], [-0.207, 3.163, 21.011], [-4.077, 5.959, 20.977], [-5.632, 7.91, 22.444], [-1.664, 5.175, 22.215], [-2.13, 2.452, 22.307], [-6.044, 5.26, 22.167], [1.305, 5.205, 22.288], [-2.682, 8.034, 22.095], [-4.08, 3.842, 22.103], [-0.161, 1.126, 22.295]]}, "structure_relaxed_in_r2scan": {"lattice_angstrom": [[3.921, 5.545, 0.0], [-7.841, 5.545, 0.0], [-1.095, 4.623, 38.477]], "species": ["Ni", "Ni", "Ni", "Ni", "Sc", "Ni", "Si", "Si", "Ni", "Ni", "Sc", "Sc", "Ni", "Ge", "Ge", "Si", "Ni", "Ni", "Ni", "Ge", "Si", "Sc", "Ge", "Si", "Ge", "Ge", "Si", "Sc", "Si", "Si", "Si", "Ge", "Ge", "Ge", "Si", "Si", "Si", "Ge", "Ge", "Ge", "Si", "Si", "Si", "Ge", "Ge", "Ge", "Si", "Si", "Si", "Ge", "Ge", "Ge", "Si", "Si", "Si", "Ge", "Ge", "Ge", "Si", "Si", "Si", "Ge", "Ge", "Ge", "Si", "Si", "Si", "Ge", "Ge", "Ge", "Si", "Si", "Si", "Ge", "Ge", "Ge", "Ge", "Ge", "Si", "Si", "Si", "Ge", "Si", "Ge", "Ge", "Ge", "Si", "Si", "Ge", "Ni", "Ni", "Ge", "Sc", "Ni", "Si", "Sc", "Sc", "Si", "Si", "Ni", "Ni", "Ni", "Ni", "Sc", "Ni", "Ni", "Sc", "Ni", "Sc", "Sc", "Ni", "Ni", "Ni", "Ni", "Ni", "Sc", "Sc", "Ni", "Ni", "Sc", "Sc", "Ni", "Ni", "Ni", "Ni", "Ni", "Ni", "Sc", "Sc", "Ni", "Ni", "Sc", "Sc", "Ni", "Ni", "Ni", "Ni", "Ni", "Ni", "Sc", "Sc", "Ni", "Ni", "Sc", "Sc", "Ni", "Ni"], "cartesian_positions_angstrom": [[0.86, 2.715, -15.164], [-3.028, 9.679, -14.996], [1.086, 6.768, -15.09], [-2.97, 5.552, -15.008], [-0.479, 4.847, -14.121], [-2.996, 3.34, -13.982], [-4.942, 7.594, -13.975], [-0.942, 2.052, -13.89], [-6.936, 6.228, -13.792], [-4.929, 4.839, -13.741], [2.607, 4.832, -13.513], [-2.089, 7.786, -13.318], [0.989, 2.859, -12.707], [0.581, 6.977, -12.701], [-2.689, 5.154, -12.606], [-2.592, 10.275, -12.062], [-4.227, 8.546, -11.974], [-1.63, 2.94, -11.886], [0.009, 1.024, -11.332], [0.059, 4.51, -11.452], [-3.825, 6.476, -10.936], [-4.027, 3.652, -10.826], [-5.979, 7.954, -10.57], [-4.372, 10.199, -10.34], [-1.786, 7.193, -9.932], [-1.783, 1.597, -9.913], [0.14, 5.794, -9.53], [-5.885, 5.681, -9.187], [-5.896, 8.283, -7.909], [-1.905, 8.298, -7.822], [-1.867, 2.815, -7.847], [-3.869, 4.182, -7.941], [-3.93, 9.623, -7.886], [0.063, 4.222, -7.734], [-3.901, 5.502, -5.922], [-7.849, 5.542, -5.924], [0.029, 5.588, -5.816], [-1.965, 6.919, -5.861], [-5.866, 6.903, -5.893], [1.985, 6.97, -5.888], [-1.96, 8.317, -3.921], [-5.881, 8.317, -3.921], [-1.96, 2.772, -3.921], [-3.921, 4.158, -3.921], [-3.921, 9.703, -3.921], [0.0, 4.158, -3.921], [-3.921, 5.545, -1.96], [0.0, 0.0, -1.96], [0.0, 5.545, -1.96], [-1.96, 6.931, -1.96], [-5.881, 6.931, -1.96], [1.96, 6.931, -1.96], [-1.96, 8.317, 0.0], [-5.881, 8.317, 0.0], [-1.96, 2.772, 0.0], [-3.921, 4.158, 0.0], [-3.921, 9.703, 0.0], [0.0, 4.158, 0.0], [-3.921, 5.545, 1.96], [-7.841, 5.545, 1.96], [0.0, 5.545, 1.96], [-1.96, 6.931, 1.96], [-5.881, 6.931, 1.96], [1.96, 6.931, 1.96], [-1.96, 8.317, 3.921], [1.96, 2.772, 3.921], [-1.96, 2.772, 3.921], [-3.921, 4.158, 3.921], [-3.921, 9.703, 3.921], [0.0, 4.158, 3.921], [-3.924, 5.518, 5.94], [-7.844, 5.541, 5.857], [0.006, 5.581, 5.85], [-1.969, 6.928, 5.874], [-5.879, 6.906, 5.86], [1.969, 6.947, 5.876], [-3.924, 9.654, 7.771], [0.009, 4.214, 7.792], [1.935, 2.768, 7.788], [-1.947, 2.816, 7.812], [-1.953, 8.284, 7.848], [-3.928, 4.175, 7.984], [-3.928, 11.042, 9.689], [-2.001, 6.869, 9.81], [-5.901, 7.131, 9.865], [-1.742, 1.619, 9.88], [-0.08, 5.27, 9.961], [-3.778, 5.046, 10.284], [0.099, 2.992, 11.109], [0.147, 7.162, 11.085], [-3.922, 7.102, 11.277], [-4.128, 9.423, 11.447], [-6.113, 5.591, 12.075], [-3.949, 3.944, 12.209], [-1.88, 8.165, 12.052], [1.426, 5.16, 12.469], [-1.75, 5.42, 12.399], [-2.18, 2.512, 12.545], [-5.345, 8.095, 13.16], [-0.098, 3.002, 13.434], [-0.185, 7.335, 13.573], [-4.164, 6.084, 13.668], [-4.077, 10.133, 13.754], [-1.693, 9.3, 14.709], [-0.191, 5.218, 14.786], [-2.147, 6.61, 14.924], [-2.627, 3.949, 14.885], [1.746, 3.858, 14.926], [2.227, 6.624, 14.979], [-6.56, 6.592, 15.074], [-4.104, 8.018, 15.095], [-4.128, 10.123, 16.174], [-0.149, 7.318, 16.041], [-4.116, 5.899, 16.121], [-0.21, 3.161, 16.062], [-1.658, 5.272, 17.311], [-5.546, 8.02, 17.411], [-6.07, 5.245, 17.367], [-2.146, 2.486, 17.326], [-2.589, 8.069, 17.337], [1.29, 5.237, 17.378], [-0.19, 1.105, 17.387], [-4.111, 3.844, 17.298], [-0.179, 3.186, 18.538], [-4.09, 5.935, 18.543], [-4.111, 10.123, 18.611], [-0.177, 7.304, 18.507], [-1.637, 9.438, 19.75], [2.249, 6.608, 19.831], [1.771, 3.845, 19.82], [-2.127, 6.641, 19.73], [-6.56, 6.676, 19.844], [-2.607, 3.848, 19.73], [-0.178, 5.238, 19.767], [-4.106, 8.027, 19.775], [-0.161, 7.315, 20.931], [-4.138, 10.104, 21.038], [-0.21, 3.158, 21.006], [-4.07, 5.936, 20.963], [-5.649, 7.886, 22.426], [-1.65, 5.184, 22.193], [-2.132, 2.441, 22.3], [-6.047, 5.245, 22.136], [1.336, 5.194, 22.315], [-2.692, 8.014, 22.096], [-4.079, 3.837, 22.098], [-0.172, 1.11, 22.29]]}}], "notes_on_the_results": {"notes": ["in its cell the two crystals have mixed, so the interface isn't abrupt: the barrier there is that of the mixed layer found, and not of the contact's own crystal and face, and the interface energy includes the heat of that reaction, as far as this thin cell and short search let it go", "the search could add or remove atoms at the chemical potentials given, as if from a reservoir, and the interface energy includes what that gained; had the two crystals been their only source, with pure elements left over, the same cells would give −0.05 J/m², or less if those elements reacted in turn"]}, "run_times": ["structure search with the learned potential PET-MAD (147 atoms): 852 s on 16 vCPUs (AMD EPYC).", "r²SCAN relaxation in our DFT code (147 atoms): 164 s on 16 vCPUs (Intel Xeon).", "r²SCAN single point in our DFT code (147 atoms): 1,766 s on 16 vCPUs (Intel Xeon)."]}